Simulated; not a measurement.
{"material": "amorphous Ge₃₁Sb₂₃Te₂₄Se₂₂", "family": "selector and phase-change alloys", "design": {"base": "Ge", "second": "Sb", "second_percent": 23, "third": "Te", "third_percent": 24, "fourth": "Se", "fourth_percent": 22}, "nominal_atomic_percent": {"Ge": 31.0, "Sb": 23.0, "Se": 22.0, "Te": 24.0}, "method": "One cell of this glass, which learned potentials quenched from the melt and DFT then relaxed. One cell's values scatter about the glass's. The melts were cooled under a load, which was chosen to bring six trial glasses near their measured densities. So fast a quench leaves more disorder than a real glass has, and the composition may really crystallise or unmix. VASP then calculated the cells in r²SCAN+rVV10 at one k-point, without spin. A cell counts as relaxed if no force is over 0.15 eV/Å. A learned potential proposes how the ions follow a strain or a field, and directions in which it slides are pinned. That can leave one cell's modulus a fifth too high. The moduli are Voigt's averages, an upper bound. Neighbours are counted within 0.4 Å of the sum of their covalent radii but not across four-membered rings, and their means are over the atoms. The mean bond length averages each kind of bond's median. The formation energy is from the elements' crystals and molecules, whose runs had their own cutoff and k-meshes, with no correction. The electrons' responses are plain r²SCAN's. The spectrum is of independent electrons on a finer mesh, with the empty bands raised by HSE06's shift. Tauc's line is fitted where α is 100,000 to 400,000 per cm. The index is at 1550 nm, from that spectrum alone. The index leaves out the defects' absorption, below the Tauc gap or under 0.25 eV in r²SCAN. A nearly gapless cell's index can be a fifth from the others'.", "check_against_measurements": {"summary": "Against measurements on chalcogenide films and glasses, this method's mean error, and its root-mean-square error in a change, were: density 3% low and 4% (32 cases, and 1 with no value); Young's modulus 14% low and 20% (32 cases); index 7% high and 11% (18 cases); dielectric constant κ 4% high and 24% (8 cases, and 2 with no value); Tauc gap 22% low and 29% (27 cases). Over amorphous materials of all sorts, they were 1% high and 2% for 50 bond lengths, and 1% high and 13% for 53 coordination numbers. Between like materials the Tauc gap did no better than predicting no change. There were too few cases to judge dielectric constant κ. No formation energy or thermal conductivity was compared.", "properties": {"density": {"bar": "met", "least_change_taken_as_resolved": "10%"}, "Young's modulus": {"bar": "missed, with an error in a change of 20%, against a bar of 13% and 44% for predicting no change", "least_change_taken_as_resolved": "22%"}, "refractive index": {"bar": "missed, with an error in a change of 11%, against a bar of 3.5% and 22% for predicting no change", "least_change_taken_as_resolved": "13%"}, "mean bond length": {"bar": "missed, with an error in a change of 2.7% among films, against a bar of 2% and 22% for predicting no change", "least_change_taken_as_resolved": "4%"}, "mean coordination number": {"bar": "missed, with an error in a change of 13% (15% among films), against a bar of 10% and 69% for predicting no change", "least_change_taken_as_resolved": "17%"}}, "failed": {"Tauc gap, between like materials": "an error in a change of 29%, against a bar of 9% and 24% for predicting no change"}}, "atoms_in_the_cell": {"Ge": 30, "Sb": 22, "Se": 21, "Te": 23}, "density_g_per_cm3": 5.603, "youngs_modulus_gpa": 31.09, "mean_coordination": 2.979, "mean_bond_length_angstrom": 2.707, "formation_energy_ev_per_atom": -0.013, "refractive_index": 4.941, "bulk_modulus_gpa": 23.262, "shear_modulus_gpa": 12.171, "hse06_gap_between_levels_at_gamma_ev": 0.387, "failures": ["It gave no response to a field. Its gap in r²SCAN is under 0.25 eV, which is too narrow for a finite field."], "structure_from_the_learned_potential": {"cubic_cell_side_angstrom": 14.082, "positions_angstrom": {"Ge": [[12.873, 13.529, 4.804], [12.829, 7.472, 12.555], [9.334, 0.338, 13.042], [3.567, 1.907, 9.998], [4.893, 11.959, 9.269], [4.694, 9.418, 12.544], [3.982, 8.189, 8.631], [4.997, 5.615, 11.753], [0.636, 11.421, 11.872], [2.825, 6.677, 0.944], [7.167, 10.123, 6.969], [7.264, 6.709, 1.118], [5.15, 7.249, 4.207], [11.134, 5.858, 5.493], [3.395, 10.861, 5.544], [8.73, 11.432, 10.542], [10.038, 9.882, 6.776], [0.424, 2.805, 10.024], [6.894, 13.57, 13.004], [11.834, 7.313, 7.597], [2.251, 10.204, 1.97], [13.73, 2.961, 0.277], [11.236, 3.077, 13.588], [0.52, 6.569, 14.067], [3.953, 8.856, 0.816], [3.774, 4.643, 13.804], [5.938, 8.508, 2.237], [12.102, 10.378, 9.491], [4.791, 1.027, 12.135], [1.627, 13.827, 3.403]], "Sb": [[8.23, 2.951, 4.241], [9.092, 11.3, 1.481], [9.224, 6.3, 11.762], [13.793, 12.592, 0.152], [13.885, 6.47, 4.488], [7.679, 2.7, 1.38], [9.906, 8.461, 1.39], [1.849, 3.543, 2.699], [3.281, 4.4, 7.242], [7.49, 13.911, 2.225], [1.165, 2.451, 6.497], [12.241, 0.22, 10.571], [7.117, 3.04, 9.428], [2.652, 6.256, 3.58], [13.821, 6.168, 9.07], [2.516, 12.75, 1.074], [10.497, 8.78, 12.678], [8.111, 14.04, 7.135], [7.207, 10.456, 3.549], [9.311, 0.252, 4.511], [7.708, 6.56, 7.161], [12.158, 9.037, 3.146]], "Se": [[13.287, 3.75, 8.002], [1.883, 9.373, 4.203], [6.098, 12.376, 6.801], [6.578, 7.219, 12.89], [10.162, 2.141, 11.594], [12.707, 9.591, 7.124], [10.372, 1.189, 0.989], [5.142, 1.827, 8.181], [5.075, 8.913, 6.013], [6.449, 2.87, 11.954], [2.627, 4.238, 9.802], [0.977, 12.765, 5.466], [13.537, 0.614, 2.802], [6.298, 5.403, 5.184], [14.0, 3.798, 4.464], [7.304, 13.448, 10.545], [9.958, 8.23, 8.829], [13.906, 12.304, 9.717], [0.926, 4.469, 12.879], [6.254, 5.511, 9.238], [1.682, 0.879, 8.901]], "Te": [[11.899, 1.07, 6.487], [13.968, 9.604, 0.938], [2.613, 10.513, 8.17], [10.616, 4.008, 3.439], [3.24, 11.754, 11.936], [0.042, 8.951, 10.76], [9.578, 5.039, 0.262], [10.108, 12.395, 8.32], [11.95, 5.289, 11.321], [1.72, 6.802, 6.991], [7.298, 10.902, 13.402], [3.47, 1.987, 0.141], [9.539, 7.836, 4.756], [3.107, 7.572, 11.318], [5.565, 4.689, 1.795], [6.333, 9.621, 9.572], [11.123, 11.619, 4.114], [3.304, 1.671, 4.248], [5.263, 12.455, 3.08], [10.897, 12.407, 12.238], [9.631, 4.514, 7.316], [0.196, 0.879, 12.562], [12.851, 5.807, 1.755]]}}, "structure_relaxed_by_dft": {"cubic_cell_side_angstrom": 14.096, "positions_angstrom": {"Ge": [[12.793, 13.547, 5.017], [12.719, 7.53, 12.431], [9.352, 0.168, 12.932], [3.871, 1.884, 10.119], [5.167, 12.145, 9.273], [4.482, 9.723, 12.524], [3.898, 8.378, 8.664], [4.944, 5.706, 11.718], [13.992, 11.674, 11.687], [2.767, 6.741, 0.811], [7.129, 10.224, 6.83], [7.357, 6.835, 1.062], [5.044, 7.388, 4.252], [11.398, 5.492, 5.438], [3.056, 11.115, 5.531], [8.683, 11.152, 10.675], [10.208, 9.502, 6.377], [0.647, 2.561, 10.431], [6.881, 13.413, 12.936], [11.981, 6.985, 7.579], [2.184, 10.288, 1.858], [13.673, 2.944, 0.374], [11.244, 2.881, 13.531], [0.417, 6.621, 14.036], [3.947, 8.926, 0.773], [4.028, 4.828, 13.912], [5.941, 8.528, 2.226], [12.021, 10.225, 9.095], [5.043, 1.275, 12.304], [1.95, 13.554, 3.998]], "Sb": [[8.372, 3.101, 3.955], [9.098, 11.451, 1.402], [9.158, 6.012, 11.847], [13.574, 13.119, 1.08], [14.06, 6.498, 4.562], [7.794, 2.721, 1.029], [9.902, 8.639, 1.212], [2.076, 3.358, 3.015], [3.514, 4.427, 7.592], [7.39, 13.937, 2.219], [1.429, 2.431, 6.859], [11.596, 13.921, 9.629], [7.289, 3.384, 9.482], [2.676, 6.234, 3.423], [14.04, 6.096, 9.231], [2.407, 12.871, 1.056], [10.242, 8.653, 12.438], [8.186, 0.116, 7.135], [7.297, 10.469, 3.476], [9.176, 0.334, 4.434], [7.786, 6.553, 7.063], [12.396, 8.919, 2.758]], "Se": [[13.548, 3.55, 8.388], [1.53, 9.681, 4.091], [6.086, 12.576, 6.848], [6.611, 7.226, 12.861], [9.999, 2.054, 11.564], [12.767, 9.265, 6.845], [10.321, 1.028, 0.908], [5.392, 2.008, 8.23], [4.88, 9.223, 5.868], [6.496, 3.243, 12.006], [2.766, 4.14, 10.17], [0.771, 13.028, 6.093], [13.897, 0.772, 3.18], [5.89, 5.507, 5.448], [0.155, 3.815, 4.815], [7.374, 13.336, 10.476], [10.038, 8.042, 8.654], [13.657, 12.349, 9.221], [0.759, 4.477, 12.957], [6.365, 5.805, 9.267], [1.972, 0.728, 9.191]], "Te": [[11.63, 1.12, 6.663], [13.956, 9.863, 0.544], [2.578, 10.701, 8.256], [11.016, 3.514, 3.31], [2.752, 11.961, 12.382], [13.995, 9.03, 10.58], [9.731, 4.932, 0.421], [9.883, 12.076, 8.102], [11.946, 5.232, 11.309], [1.856, 6.761, 7.141], [7.345, 10.717, 13.339], [3.349, 2.254, 0.054], [9.818, 7.458, 4.512], [2.987, 7.738, 11.324], [5.784, 4.702, 1.803], [6.4, 9.666, 9.473], [11.243, 11.651, 3.97], [3.615, 1.625, 4.613], [5.237, 12.32, 2.941], [10.949, 12.272, 12.104], [9.513, 4.312, 7.07], [13.871, 0.713, 12.849], [12.869, 5.969, 1.911]]}}, "run_times": ["melt and quench on a learned NEP in LAMMPS, and an anneal on PET-MAD-S 1.6, 6 runs (96 to 104 atoms): 795 to 1,562 s each on 4 vCPUs (AMD EPYC, Intel Xeon).", "r²SCAN+rVV10 relaxation in VASP, 6 runs (96 to 104 atoms): 963 to 1,414 s each on 16 vCPUs (AMD EPYC, Intel Xeon).", "r²SCAN response to a field in VASP, 2 runs (96 to 104 atoms): 1,403 to 2,972 s each on 16 vCPUs (AMD EPYC, Intel Xeon).", "r²SCAN+rVV10 force constants in VASP, 2 runs (96 to 104 atoms): 518 to 734 s each on 16 vCPUs (AMD EPYC, Intel Xeon).", "r²SCAN+rVV10 elastic constants in VASP, 6 runs (96 to 104 atoms): 701 to 1,846 s each on 16 vCPUs (AMD EPYC, Intel Xeon).", "HSE06 levels in VASP, 4 runs (96 to 104 atoms): 157 to 261 s each on 16 vCPUs (AMD EPYC).", "r²SCAN optical spectrum in VASP, 4 runs (96 to 104 atoms): 487 to 927 s each on 16 vCPUs (AMD EPYC).", "r²SCAN response to a field in VASP, with no result, 2 runs: 70 to 6,429 s each on 16 vCPUs (AMD EPYC, Intel Xeon)."]}